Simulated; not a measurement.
{"formula": "LiErW2O8", "space_group": "P2/c", "property": "elastic stiffness", "method": {"name": "r²SCAN, from the stresses under strains of about 1% with the atoms relaxed, at 0 K", "program": "our DFT code", "known_error": "In our tests of r²SCAN on semiconductors and insulators without moments, the bulk modulus was typically 6% from the measured one (167 crystals), and the shear modulus 4%, mostly too high (57)."}, "notes": ["The constants are the independent ones, in Voigt's notation, with x along a and y in the plane of a and b.", "The first three moduli are a polycrystal's, as Hill's means of Reuss's and Voigt's bounds, and they give the sound speeds and the Debye temperature. The hydrostatic bulk modulus is a single crystal's, in the limit of zero pressure. The minimum conductivity is Cahill's estimate of what vibrations alone would carry in the same solid fully disordered, at high temperature, and isn't the crystal's.", "An elastically stable crystal can still have unstable vibrations.", "With 4f held in the core, any softening from those electrons' order or their response to a strain is left out. In our tests on 19 such crystals of trivalent lanthanides, eight of them elements, the bulk modulus was typically 4% from the measured one.", "The values leave out spin–orbit coupling.", "The remaining notes are on the crystal's structure and ground state.", "Er is calculated as trivalent, with its 4f electrons held in the core, so their moment and levels are left out. Its PAW file is pslibrary's, regenerated with an added f projector that was set by agreement with VASP.", "The gap in r²SCAN is usually too narrow, but the 4f levels that are left out, above all Pr's and Tb's, can really lie inside a wide gap, and make the real one narrower still.", "The ground state's values with spin–orbit coupling are our DFT code's without it, plus the changes that VASP finds in r²SCAN, since our DFT code can't add it with our PAW files that hold 4f electrons in the core."], "caution": "Some of these results are doubtful; see the notes after them.", "values": {"bulk_modulus_GPa": 97.5, "shear_modulus_GPa": 39.9, "young_modulus_GPa": 105, "poisson_ratio": 0.32, "elastically_stable": true, "elastic_constants_GPa": {"C11": 207, "C12": 64.1, "C13": 83.0, "C22": 124, "C23": 67.8, "C33": 199, "C44": 27.6, "C55": 42.7, "C66": 59.0, "C15": -7.0, "C25": 34.7, "C35": -0.7, "C46": 16.3}, "density_g_per_cm3": 7.75, "hydrostatic_bulk_modulus_GPa": 88.5, "bulk_modulus_bounds_GPa": [88.5, 107], "shear_modulus_bounds_GPa": [33.1, 46.8], "universal_anisotropy_index": 2.3, "bulk_over_shear_modulus": 2.44, "young_moduli_along_x_y_z_GPa": [148, 62.0, 143], "linear_compressibilities_along_x_y_z_per_TPa": [1.4, 8.31, 1.59], "longitudinal_sound_speed_km_per_s": 4.41, "transverse_sound_speed_km_per_s": 2.27, "mean_sound_speed_km_per_s": 2.54, "debye_temperature_K": 331, "minimum_lattice_thermal_conductivity_W_per_m_K": 0.95}, "structure": {"cell": {"a": 4.97, "b": 5.845, "c": 10.838, "beta": 114.23}, "sites": [["Li", "2e", 0, 0.2657, 0.25], ["Er", "2f", 0.5, 0.6892, 0.25], ["W", "4g", 0.2657, 0.181, 0.0169], ["O", "4g", 0.1513, 0.1079, 0.5964], ["O", "4g", 0.2275, 0.3739, 0.1354], ["O", "4g", 0.2848, 0.3675, 0.89], ["O", "4g", 0.35, 0.089, 0.3869]], "relaxed_in": "r²SCAN", "starting_structure": "a calculated one from the Materials Project"}, "ground_state": {"method": "r²SCAN", "program": "our DFT code", "energy_above_hull_meV_per_atom": 0, "magnetic_order_without_4f_moments": "none"}, "notes_on_the_results": {"notes": ["The crystal is so anisotropic that its polycrystal's shear modulus, and what follows from that, is only a rough guide."]}, "run_times": {"this_property": ["Our DFT code, r²SCAN relaxation in a fixed cell for the elastic constants, 9 runs (24 atoms, 72 k-points): from 14 s (2 steps) to 54 s (7 steps) on 16 vCPUs (AMD EPYC), summing to 5.1 min."]}}